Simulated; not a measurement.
{"formula": "LaCuGe", "space_group": "P-6m2", "property": "optical response and colour of a metal", "method": {"name": "r²SCAN", "program": "dft", "known_error": "In our tests on 21 metals, its reflectance near 633 nm missed the measured one by 4 percentage points in the median, but by 19 to 28 in copper, TiN and AuAl₂, and in an earlier test by 38 in VN."}, "notes": ["The spectrum is that of independent particles, without local fields or spin–orbit coupling. The free electrons' damping isn't calculated, but taken as 0.1 eV. The transitions between bands are smeared by 0.1 eV, and their lifetimes, which would smooth peaks and dips, are left out.", "A reflectance is a flat surface's at normal incidence, and the colour is that of its mirror reflection in daylight. They and ε are means over polarisations. The film is free-standing and has that mean ε, and the sunlight is AM1.5G. The sphere is far smaller than the wavelength, and a value for a range is a mean over photon energy.", "r²SCAN puts the filled d bands of Cu too high, so any transitions from them begin too low, in a true metal by some tenths of an eV. r²SCAN misplaces the f levels of La, so the transitions from or to them are unreliable.", "The lowest plasmon is taken as the first energy at which ε₁ rises through zero with an ε₂ under 2, or under 5 if that zero is sharp. The strongest peak of energy loss can lie far higher. Over 8 eV ε₁ often grazes zero, so the plasmon can be many eV wide, and another zero could have counted. Its energy hasn't been tested against measurement."], "caution": "The crystal's structure or ground state is in some doubt; see the notes after the results.", "values": {"unscreened_plasma_energy_of_free_electrons_eV": 2.43, "least_unscreened_plasma_energy_over_polarisations_eV": 1.76, "polarisation_of_plasmon_and_onset": "across c", "lowest_plasmon_eV": 13.14, "interband_onset_eV": null, "reflectance_percent": {"450 nm": 42, "550 nm": 43, "633 nm": 43, "650 nm": 43}, "permittivity_at_633_nm": {"ε1": 4.4, "ε2": 13}, "interband_ε2": {"0.5 eV": 15, "0.75 eV": 18, "1 eV": 31, "1.25 eV": 41, "1.5 eV": 17, "2 eV": 13, "3 eV": 11, "5 eV": 9.8}, "colour_CIELAB": {"L*": 71, "a*": 0, "b*": 1, "C*": 1}, "sunlight_absorbed_by_an_opaque_piece_percent": 51, "daylight_through_a_10_nm_film_percent": 33, "width_of_hyperbolic_range_eV": 0.0, "absorption_of_a_small_sphere_in_water_um2_per_um3": {"400 to 700 nm": 16, "700 to 1350 nm": 6.0}, "mean_interband_ε2_from_800_to_2500_nm": 25}, "structure": {"cell": {"a": 4.239, "c": 4.249}, "sites": [["La", "1a", 0, 0, 0], ["Cu", "1d", "1/3", "2/3", 0.5], ["Ge", "1f", "2/3", "1/3", 0.5]], "relaxed_in": "r²SCAN", "starting_structure": "a calculated one from the Materials Project"}, "ground_state": {"method": "r²SCAN", "program": "dft", "energy_above_hull_meV_per_atom": 23, "magnetic_order": "none"}, "notes_on_the_results": {"notes": ["The free electrons' plasma energy is 2.43 eV (2.7 across c and 1.8 along c). The plasmon is given for light polarised across c, where the crystal conducts best. That polarisation's ε₁ first rises through zero at 0.49 eV, but with an ε₂ of 23 that is too damped to count as a plasmon. The lowest zero that is sharp, or has little loss, is the plasmon at 13.14 eV. By axis, the lowest plasmons are: none under 8 eV (a zero at 0.49 eV is too damped) across c and 6.90 eV (a zero at 0.28 eV is too damped) along c.", "Up to 8 eV, the mean ε₂ of the transitions between bands has local peaks of 42 at 1.2 eV and 5.4 at 7.5 eV. For light polarised across c, the ε₂ of the transitions between bands is already over 1 at 0.3 eV, the lowest energy that is looked at, so no onset is given. A clear window, in which it stays under 1 just above the plasmon, is looked for only where the plasmon lies under 5 eV.", "At 633 nm, depending on the polarisation, it reflects 44% across c and 40% along c, a contrast of 5 points by the unrounded values.", "The absorption of a small sphere of it in water has no strong, clear peak between 0.5 and 5 eV, but rises to 50 μm² per μm³ by 5 eV. The sphere's plasmon needs ε₁ near −3.5 and a small ε₂.", "From 6.91 eV to 7.48 eV, ε₁ is negative for one polarisation and positive for another, and that is the widest of several such stretches. But to count as hyperbolic it has to be larger in size than ε₂ in both, and no such range is 0.05 eV wide. Within that stretch it comes nearest at 6.97 eV, where ε is −0.57 + 3.6i across c and 0.55 + 3.5i along c.", "The remaining notes are on the crystal's structure and ground state.", "The crystal lies 23 meV per atom above another structure of this formula, one built by analogy with a form of CeCuGe, in space group P6_3/mmc."]}, "run_times": {"this_property": ["r²SCAN single point with independent-particle optics (3 atoms, 10×10×10 k-mesh, 55 bands, k·p interpolation between the k-points): 20 s on 4 vCPUs (Intel Xeon)."]}}